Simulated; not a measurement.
{"formula": "SrZrO3", "space_group": "Pnma", "property": "an insulator's gap by GW with its levels iterated, and r²SCAN's screening held", "method": {"name": "evGW₀, starting from the crystal as relaxed in r²SCAN", "program": "VASP 6.6.1; our DFT code", "as_run": ["evGW₀, by VASP on top of our DFT code's G₀W₀, on the structure that r²SCAN relaxed in our DFT code, without spin–orbit coupling or phonons. The levels in G are iterated, while the orbitals and the screening stay r²SCAN's."], "by_quantity": ["band gap, least direct gap: evGW₀"], "in_general": "The quasiparticle levels are put back into the Green's function until they reproduce themselves, while the orbitals and the screening stay r²SCAN's. That suits s and p semiconductors, and fails where r²SCAN's bands are poor. Spin–orbit coupling and phonons are left out. On nine simple solids it missed measured gaps, with phonons' effect removed, by 0.1 eV on average and 0.4 at worst. Our DFT code calculates the first step and VASP the further cycles. Our own scripts extrapolate the first step in plane waves and k-points, add the cycles' change, and interpolate onto denser bands."}, "notes": ["evGW₀, by VASP on top of our DFT code's G₀W₀, on the structure that r²SCAN relaxed in our DFT code, without spin–orbit coupling or phonons. The levels in G are iterated, while the orbitals and the screening stay r²SCAN's."], "structure": {"cell": {"a": 5.839, "b": 8.209, "c": 5.794}, "sites": [["Sr", "4c", 0.0303, 0.25, 0.4933], ["Zr", "4a", 0, 0, 0], ["O", "4c", 0.4814, 0.25, 0.5744], ["O", "8d", 0.2147, 0.5393, 0.7145]], "relaxed_in": "r²SCAN", "starting_structure": "a measured one from the Crystallography Open Database"}, "values": {"band_gap_by_evGW₀_in_eV": 6.17, "least_direct_gap_by_evGW₀_in_eV": 6.21}, "notes_on_the_results": {"notes": ["Band gap by evGW₀: 6.17 eV, indirect, from the zone-boundary point k = (0.5, 0, 0.5) to Γ. The least direct gap is 6.21 eV, at Γ. Other k-points, in another valley or along a flat band, lie so near an edge in energy that whether the gap is direct is too close to tell. Taken at face value, the valence band is 0.01 eV lower at a point near k = (0, 0.08, 0.12) than at the zone-boundary point k = (0.5, 0, 0.5). Here k is in the reciprocal axes of the conventional cell.", "Between the two edge states r²SCAN gives a gap of 4.29 eV, one step of GW from it gives 5.90 and evGW₀ gives 6.17.", "One step keeps only the share Z of the correction, 0.76 at the top and 0.82 at the bottom, and iterating the levels restores part of the rest.", "Convergence: the first step is our DFT code's, extrapolated in its k-mesh and basis, with a remainder that is fitted to higher cutoffs in small cells. What the cycles add to it is VASP's, on 8 k-points with the screening cut off at 100 eV. The numerical error is about ±0.10 eV, its largest part from the first step's extrapolations."], "on_the_method": {"caveats": ["The numerical error is about ±0.10 eV, its largest part from the first step's extrapolations."], "uncertainty_of_the_calculation": {"band gap": "0.1 eV"}}}, "run_times": {"this_calculation": ["Our DFT code, G₀W₀@r²SCAN quasiparticle energies with their ground state, 4 runs (20 atoms): from 10 s (2 k-points, 711 bands, 100 eV screening cutoff) to 35 s (2 k-points, 1,417 bands, 165 eV screening cutoff) on 4 vCPUs (AMD EPYC), summing to 94 s.", "Our DFT code, G₀W₀@r²SCAN quasiparticle energies with their ground state, 2 runs (20 atoms): 41 s (3×3×3 k-mesh, 711 bands, 100 eV screening cutoff) and 66 s (2 k-points, 2,724 bands, 260 eV screening cutoff) on 16 vCPUs (AMD EPYC).", "Our DFT code, r²SCAN single point with band energies (20 atoms, 36 k-points, bands at 8 k-points): 7 s on 4 vCPUs (AMD EPYC 9R45)."]}}